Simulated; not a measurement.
{"formula": "Ti3Ir", "space_group": "Fm-3m", "property": "relaxed structure and formation energy", "method": {"name": "r²SCAN", "program": "dft", "known_error": "On alloys and other crystals with few anions or none in our tests, it missed measured formation enthalpies by 0.05 eV per atom and volumes by 1.5% on average. Its competing phases and elements may have used any of our builds. Put on one zero, their energies agreed within 0.13 meV per atom in nine of ten, but about one magnetic run in fifty ended in another state."}, "notes": ["A learned potential took the relaxation's first steps, and DFT finished it. No distortion of lower symmetry was looked for, except any that an order of spins or orbitals brings, so the crystal may be unstable against one.", "The values with spin–orbit coupling rest on a further run, with no atom moved and the spins started along c. All the others leave it out.", "The hull is built from a list of measured and predicted phases of these elements, in the same method. Most of those were relaxed by a learned potential and then loosely by DFT, which in a few left the potential's cell as it was.", "In our tests the cohesive energies of 22 transition metals missed by 0.4 eV per atom on average, and a compound carries its elements' errors in proportion.", "The states at the Fermi level are averaged over about 0.1 eV.", "A label such as Ti1 counts that element's sites, in the structure's order.", "The formation energy is relative to ω-Ti (lower in r²SCAN than its usual form) and fcc Ir.", "r²SCAN can give a metal moments that are too large, or that the real one lacks, and can choose the wrong order."], "caution": "Some of these results are doubtful; see the notes after them.", "structure": {"cell": {"a": 6.3}, "sites": [["Ti", "4a", 0, 0, 0], ["Ti", "8c", 0.25, 0.25, 0.25], ["Ir", "4b", 0.5, 0.5, 0.5]], "relaxed_in": "r²SCAN", "before_relaxation": {"source": "a calculated one from the Open Quantum Materials Database", "space_group": "Fm-3m", "cell": {"a": 6.276}, "sites": [["Ti", "4a", 0, 0, 0], ["Ti", "8c", 0.25, 0.25, 0.25], ["Ir", "4b", 0.5, 0.5, 0.5]]}}, "values": {"formation_energy_eV_per_atom": -0.622, "energy_above_hull_meV_per_atom": 0, "cohesive_energy_eV_per_atom": 5.92, "band_gap_eV": 0.0, "states_at_fermi_level_per_eV_per_atom": 0.55, "unenhanced_sommerfeld_coefficient_mJ_per_K2_per_mol_of_atoms": 1.29, "density_g_per_cm3": 8.92, "volume_Å3_per_atom": 15.63, "magnetic_order": "antiferromagnetic", "kind_of_order_is_decided_in_this_method": true, "net_moment_μB_per_formula_unit": 0.0, "formation_energy_with_spin_orbit_eV_per_atom": -0.626, "band_gap_with_spin_orbit_eV": 0.0, "states_at_fermi_level_with_spin_orbit_per_eV_per_atom": 0.54, "dimensions_of_bonding": 3, "is_polar": false, "nearest_neighbours_Å": {"Ti–Ir": 2.73, "Ti–Ti": 2.73}, "neighbours": {"Ti1": "8 Ti at 2.73 Å and 6 Ir at 3.15 Å", "Ti2": "4 Ir at 2.73 Å and 10 Ti (4 at 2.73 and 6 at 3.15 Å)", "Ir": "14 Ti (8 at 2.73 and 6 at 3.15 Å)"}, "lowest_mixture_of_other_formulas": [{"formula": "Ti2Ir", "space_group": "I4/mmm", "share_of_atoms": 0.75, "formation_energy_eV_per_atom": -0.781, "structure_is_by_analogy": true}, {"formula": "Ti", "share_of_atoms": 0.25}], "energy_above_that_mixture_meV_per_atom": -36}, "measured": ["Measured on Ti3Ir (Pm-3n): Sommerfeld coefficient 5.62 mJ/(K² mol of atoms) (from the heat capacity, on a polycrystal).", "Measured on Ti3Ir (Pm-3n): band gap 0 eV (a metal, no gap).", "Measured on Ti3Ir (A15, Pm-3n): band gap 0 eV (a metal, no gap).", "Measured on Ti3Ir (Pm-3n): volume 15.64 Å³/atom (diffraction)."], "notes_on_the_results": {"notes": ["Another structure of this formula, a measured one (COD 1537950) in space group Pm-3n, lies 7 meV per atom above the crystal.", "In its magnetic order, a distortion strains the crystal by up to 0.6%, which is averaged out in the structure that is given."]}, "run_times": {"relaxation_and_ground_state": ["The learned potential PET-MAD, first guess at the structure, which DFT may not use (4 atoms): 13 s on 4 vCPUs (Intel Xeon).", "r²SCAN single point, 11 runs: from 4 s (4 atoms, 9×9×9 k-mesh, spin-polarised, light settings) to 16 s (8 atoms, 512 k-points, spin-polarised, light settings) on 4 vCPUs (AMD EPYC), summing to 94 s.", "r²SCAN single point (8 atoms, 1,728 k-points, spin-polarised): 22 s on 16 vCPUs (AMD EPYC).", "r²SCAN relaxation (4 atoms, 9×9×9 k-mesh, spin-polarised, 4 steps): 10 s on 4 vCPUs (AMD EPYC).", "r²SCAN relaxation, 3 runs (spin-polarised): from 7 s (4 atoms, 15×15×15 k-mesh, 4 steps) to 11 s (4 atoms, 3,456 k-points, 4 steps) on 16 vCPUs (AMD EPYC), summing to 29 s.", "r²SCAN single point with band energies (8 atoms, 1,728 k-points, bands at 180 k-points, spin-polarised): 21 s on 16 vCPUs (AMD EPYC).", "r²SCAN single point with density of states (8 atoms, 196 k-points, 1,568-point k-mesh for the density of states, spin-polarised): 10 s on 16 vCPUs (AMD EPYC).", "r²SCAN+SOC single point with density of states (8 atoms, 196 k-points, 1,568-point k-mesh for the density of states): 53 s on 16 vCPUs (AMD EPYC).", "Together these used 44 vCPU-minutes."]}}